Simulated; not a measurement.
{"formula": "La2Pd3Zn4Sn", "space_group": "P-4m2", "property": "plasma frequency and Fermi velocity", "method": {"name": "r²SCAN", "program": "The DFT code and BoltzTraP2 26.3.1", "known_error": "In our tests on 28 metals, its plasma frequencies missed the measured ones by 13% in the median and were mostly too high, most of all in the magnets Fe and FeSn, at 1.7 and 2.6 times the measured."}, "notes": ["BoltzTraP2 interpolated the bands from 654 irreducible k-points. The sums over the Fermi surface are at 300 K, without spin–orbit coupling. The plasma frequency is Drude's, unscreened. All electrons are taken to have one mean free path λ, which isn't calculated. Correlations that make electrons heavier are left out."], "structure": {"cell": {"a": 4.263, "c": 11.063}, "sites": [["La", "2g", 0, 0.5, 0.2571], ["Pd", "1a", 0, 0, 0], ["Pd", "2g", 0, 0.5, 0.6276], ["Zn", "1c", 0.5, 0.5, 0.5], ["Zn", "1d", 0, 0, 0.5], ["Zn", "2g", 0, 0.5, 0.8557], ["Sn", "1b", 0.5, 0.5, 0]], "relaxed_in": "r²SCAN", "starting_structure": "a calculated one from the Alexandria database"}, "values": {"plasma_frequency_eV": 3.91, "rms_fermi_velocity_1e5_m_per_s": 4.55, "resistivity_times_mean_free_path_1e-16_ohm_m2": 15.7, "lowest_plasma_frequency_eV": 2.21, "highest_plasma_frequency_eV": 4.53, "resistivity_times_mean_free_path_along_best_axis_1e-16_ohm_m2": 11.9, "resistivity_times_mean_free_path_along_worst_axis_1e-16_ohm_m2": 42.1}, "ground_state": {"method": "r²SCAN", "program": "dft", "energy_above_hull_meV_per_atom": 70, "magnetic_order": "none"}, "notes_on_the_results": {"notes": ["The plasma frequency is 4.53 eV in the ab plane and 2.21 along c, with a root mean square of 3.91. On their own k-mesh, these sums have 0.57 states per eV and atom at the Fermi level.", "The resistivity times λ is 11.9 × 10⁻¹⁶ Ω m² in the ab plane and 42.1 along c, with a harmonic mean of 15.7."]}, "run_times": {"this_property": ["r²SCAN single point with band energies (10 atoms, 256 k-points, bands at 50 k-points): 27 s on 4 vCPUs (AMD EPYC).", "r²SCAN single point with band energies, 6 runs (10 atoms, 256 k-points): from 14 s (bands at 105 k-points) to 49 s (bands at 320 k-points) on 16 vCPUs, summing to 3.0 min.", "BoltzTraP2, band interpolation and Boltzmann transport, 4 runs (10 atoms, 8 bands): from 4 s (50 irreducible k-points) to 12 s (252 irreducible k-points) on 4 vCPUs (Intel Xeon), summing to 28 s.", "Together these used 52 vCPU-minutes."]}}